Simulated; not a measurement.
{"formula": "MnPd9Zn2", "space_group": "P4/mmm", "property": "orbital make-up of the electronic states", "method": {"name": "r²SCAN, with Löwdin's projections of the states", "program": "our DFT code", "known_error": "In our tests on 61 crystals, our DFT code and VASP agreed within 0.05 eV on a centre and 1 point on a share nine times in ten, but another choice of orbitals often changes a share by 10 to 60% of itself, and typically moves a centre by 0.1 eV, or by 0.3 for an early metal's d and 0.7 for a metal's p."}, "notes": ["Our DFT code projects the states on free atoms' orbitals, made orthogonal by Löwdin's method, and our own script averages over energy, so counts and shares are approximate.", "A shell's centre is the mean energy of the middle 80% of its filled states, over all its element's atoms, and its marks are the means around their 10% and 90% points. Its count includes its share of the bonds, so a formally empty shell has one too.", "In our tests against measurement (in arXiv:1505.05245 and arXiv:2007.11150), r²SCAN put the d states of Zn and Cd 1.6 to 3.2 eV too high.", "Energies are from the Fermi level, and states are counted down to −12 eV, or −17 for Zn 3d. A shell may have gaps between its marks, so its centre is a mean and needn't be a level. Weight in a distant band can pull a mark far out, and the centre too.", "Densities of states are of both spins, and are converged to about 5%, except beside narrow peaks and in dips. Those at the Fermi level are averaged over about 0.1 eV, so beside a steep edge they take in its tail.", "The rest of the states lies in shells that aren't named, such as most elements' outer s, or in no orbital, as between the atoms. Most metals' empty p shells aren't projected on, so their neighbours' counts and shares take in part of that weight.", "The remaining notes are on the crystal's structure and ground state.", "r²SCAN can give a metal moments that are too large, or that the real one lacks, and can choose the wrong order."], "structure": {"cell": {"a": 3.88, "c": 11.651}, "sites": [["Mn", "1a", 0, 0, 0], ["Pd", "1c", 0.5, 0.5, 0], ["Pd", "2e", 0, 0.5, 0.5], ["Pd", "2h", 0.5, 0.5, 0.333], ["Pd", "4i", 0, 0.5, 0.1682], ["Zn", "2g", 0, 0, 0.3361]], "relaxed_in": "r²SCAN", "starting_structure": "a calculated one from the Alexandria database"}, "values": {"filled_shells": {"Mn 3d": {"electrons_per_atom": 5.4, "centre_eV": -2.94, "lower_mark_eV": -4.7, "upper_mark_eV": -1.1}, "Pd 4d": {"electrons_per_atom": 9.4, "centre_eV": -2.65, "lower_mark_eV": -4.6, "upper_mark_eV": -0.8}, "Zn 3d": {"electrons_per_atom": 10.0, "centre_eV": -6.98, "lower_mark_eV": -7.1, "upper_mark_eV": -6.4}}, "states_at_the_fermi_level_per_eV_per_atom": 0.95, "mean_states_per_eV_per_atom_in_ranges_from_the_fermi_level": {"−1.5 to 0 eV": 1.39, "−0.3 to 0 eV": 1.04, "0 to 0.3 eV": 0.66, "0 to 1.5 eV": 0.32}, "shares_at_the_fermi_level_percent": {"Pd 4d": 82, "Mn 3d": 2, "the rest": 15}, "states_at_the_fermi_level_per_eV_per_atom_of_its_element": {"Mn 3d": 0.25, "Pd 4d": 1.04, "Zn 3d": 0.012}}, "ground_state": {"method": "r²SCAN", "program": "our DFT code", "energy_above_hull_meV_per_atom": 36, "magnetic_order": "antiferromagnetic"}, "notes_on_the_results": {"notes": ["Within 1.5 eV of the Fermi level the density of states, per eV and atom and averaged over about 0.1 eV, is highest (2.39) at the lower end of that range. Within 1.5 eV of the Fermi level it is lowest (0.16) at +1.40 eV."]}, "run_times": {"this_property": ["Our DFT code, r²SCAN single point with density of states (24 atoms, 243 k-points, 867-point k-mesh for the density of states, spin-polarised): 2.2 min on 16 vCPUs (Intel Xeon)."]}}